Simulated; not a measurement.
{"formula": "K3NaSn3Se8", "space_group": "P4/nbm", "property": "relaxed structure and ground state", "method": {"name": "r²SCAN+D3", "program": "dft", "in_general": "The crystal is relaxed with density functional theory in a plane-wave PAW code, using r²SCAN+D3, with spin. That is r²SCAN, a meta-GGA functional, with the D3(BJ) correction for dispersion forces. DFT starts from a learned potential's guess (PET-MAD or PET-OMat) where that lies near the starting structure, and from the starting structure too where the guess goes far. A few collinear magnetic orders are tried wherever a moment survives, and the relaxation keeps the starting symmetry unless such an order lowers it. All this is at 0 K, for perfectly ordered crystals, without zero-point energy, spin–orbit coupling or a Hubbard U. D3 adds an attraction between pairs of atoms, whose strength goes by their elements and their numbers of neighbours. It is used with Becke–Johnson damping and without its three-body term. D4 has one, but its pair terms differ too, since they depend on charges and have other fitted numbers. In the binding between layers, chains or molecules, that difference outweighed the triples in about half of 38 crystals that we compared. For some elements the pairs' strength can change abruptly with the number of neighbours, which put steps of up to 75 meV per atom in the energies of their measured crystals as we scaled the cells. Such steps turned up with Cr, Mn, Fe, Co, Ni, Ge, Mo, Tc, Ru, Pd, In, Sn, W, Re, Tl and Pb, though seldom with some of them."}, "notes": ["The dispersion term of r²SCAN+D3 can change abruptly with an atom's number of neighbours. As we scaled measured crystals' cells, this put steps of up to 6 meV per atom in the energies of some with Sn. We didn't check this crystal or its elements' references for such a step. One could make its cell and energy wrong."], "structure": {"origin_choice": 2, "cell": {"a": 8.103, "c": 13.695}, "sites": [["K", "2a", 0.25, 0.25, 0], ["K", "4g", 0.25, 0.25, 0.2744], ["Na", "2c", 0.75, 0.25, 0], ["Sn", "2d", 0.75, 0.25, 0.5], ["Sn", "4h", 0.75, 0.25, 0.2443], ["Se", "8m", 0.0674, 0.9326, 0.1447], ["Se", "8m", 0.0839, 0.9161, 0.6232]], "relaxed_in": "r²SCAN+D3", "starting_structure": "a measured one from the Crystallography Open Database", "before_relaxation": {"space_group": "P4/nbm", "origin_choice": 2, "cell": {"a": 8.121, "c": 13.672}, "sites": [["K", "2a", 0.25, 0.25, 0], ["K", "4g", 0.25, 0.25, 0.2773], ["Na", "2c", 0.75, 0.25, 0], ["Sn", "2d", 0.75, 0.25, 0.5], ["Sn", "4h", 0.75, 0.25, 0.2458], ["Se", "8m", 0.0689, 0.9311, 0.1473], ["Se", "8m", 0.0858, 0.9142, 0.622]]}}, "values": {"volume_Å3_per_atom": 29.97, "density_g_per_cm3": 4.17, "formation_energy_eV_per_atom": -0.935, "band_gap_eV": 1.89, "least_direct_gap_eV": 1.89, "magnetic_order": "none"}, "measured": ["Measured at an unlisted temperature: a = 8.121 Å and c = 13.672 Å (Chen et al., Acta Crystallographica C, 2000; COD 2011406). The relaxed volume is 0.3% smaller. In the measured cell, the relaxed fractional coordinates put every atom within 0.04 Å of its measured place."], "notes_on_the_results": {"notes": ["Relaxed K₃NaSn₃Se₈: space group P4/nbm, 30 atoms in the primitive cell, 29.97 Å³ per atom, 4.17 g/cm³", "Neighbours: K1 has 8 Se at 3.57 Å. K2 has 8 Se (4 at 3.33 and 4 at 3.46 Å). Na has 4 Se at 2.88 Å [NaSe₄ tetrahedron, angles 93 to 118°]. Sn1 and Sn2 have 4 Se at 2.50 to 2.63 Å [SnSe₄ tetrahedron, angles 93 to 116°]. Se1 has 1 Sn at 2.50 Å, 1 Na at 2.88 Å and 4 K (2 at 3.46 and 2 at 3.57 Å). Se2 has 2 Sn at 2.54 and 2.63 Å (85° apart) and 2 K at 3.33 Å. The shortest Na–Sn distance is 3.35 Å, Sn–Sn 3.50 Å and K–K 3.76 Å.", "Formation energy: −0.935 eV per atom, from bcc K (space group Im-3m), bcc Na (space group Im-3m), grey Sn (space group Fd-3m) and trigonal Se (space group P3_121).", "Magnetism: no moments survive from a start with parallel spins.", "Band gap (r²SCAN+D3): 1.89 eV, direct, at Γ."]}, "run_times": {"this_calculation": ["The learned potential PET-MAD, first guess at the structure, which DFT may not use (30 atoms): 18 s on 4 vCPUs (AMD EPYC).", "r²SCAN+D3 single point, 2 runs (30 atoms): 22 s (18 k-points, spin-polarised) and 25 s (75 k-points) on 16 vCPUs (Intel Xeon).", "r²SCAN+D3 relaxation (30 atoms, 18 k-points, 6 steps): 29 s on 16 vCPUs (Intel Xeon).", "r²SCAN+D3 single point with band energies, 2 runs (30 atoms, 18 k-points): 52 s (bands at 28 k-points) and 1.8 min (bands at 46 k-points) on 16 vCPUs (Intel Xeon).", "s-dftd3, D3 dispersion energies at several volumes (30 atoms): 2 s on 4 vCPUs (AMD EPYC).", "Together these used 63 vCPU-minutes."]}}